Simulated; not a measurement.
{"formula": "La4MnOSe6", "space_group": "P6_3mc", "property": "magnetocrystalline anisotropy and orbital moments", "method": {"name": "r²SCAN with spin–orbit coupling, in the projected form, by second variation", "program": "dft", "known_error": "On insulators with first-row d³ or high-spin d⁵ ions in our tests, it missed the measured anisotropy by up to 0.35 meV per magnetic atom. On eight of those in the DFT code, second variation missed by up to 0.13 meV, which was half of that crystal's measured value, and gave the wrong sign for one with a tiny anisotropy. r²SCAN has no unique form for spins that can tilt. On 60 random magnets with small cells, in the DFT code but with older PAW data and coarser k-meshes, the spin–orbit part in its multicollinear form, which we trust less, differed from the projected form's by a median of 21%, and had the other sign for 6. In the projected form, second variation came within 10% of self-consistent runs for 56 of the 58 of those that had both."}, "notes": ["The anisotropy is for 0 K, and includes the dipolar energy. We haven't tested the orbital moments against measurements.", "The remaining notes are on the crystal's structure and ground state.", "r²SCAN can choose the wrong magnetic order, or give one to a crystal that really has none."], "caution": "Some of these results are doubtful; see the notes after them.", "values": {"anisotropy_constant_MJ_per_m3": 0.017, "anisotropy_energy_meV_per_magnetic_atom": 0.031, "easy_axis": "c", "direction_is_clear_of_the_known_error": false, "orbital_moments_μB": {"spins along c": {"Mn": 0.016}, "spins along a": {"Mn": 0.014}}}, "structure": {"cell": {"a": 9.814, "c": 7.114}, "sites": [["La", "2b", "1/3", "2/3", 0], ["La", "6c", 0.1999, 0.8001, 0.4524], ["Mn", "2a", 0, 0, 0.2789], ["O", "2b", "1/3", "2/3", 0.3362], ["Se", "6c", 0.1247, 0.8753, 0.0552], ["Se", "6c", 0.47, 0.53, 0.7373]], "relaxed_in": "r²SCAN", "starting_structure": "a measured one from the Crystallography Open Database"}, "ground_state": {"method": "r²SCAN", "program": "dft", "energy_above_hull_meV_per_atom": 5, "magnetic_order": "antiferromagnetic"}, "notes_on_the_results": {"notes": ["In the calculated order, spins are opposed in all of the Mn–Mn pairs at 3.56 Å. The real crystal's pattern can be another.", "Spin–orbit coupling is added to the collinear state by second variation. In r²SCAN the spin moments within atomic spheres are Mn ±4.36 μB. Without spin–orbit coupling, and on a rough k-mesh, the gap is about 1.9 eV.", "The easy axis comes out as c. Spins at right angles to it, along a, cost 0.0308 meV per magnetic atom more, so K = 0.0166 MJ/m³, to within about 0.0007 from the k-points and their smearing. K is less than semilocal functionals usually miss by in an insulator, so which direction is easier isn't settled.", "In meV per magnetic atom, the energy along a less that along c is made of +0.097 from spin–orbit coupling in second variation and −0.066 from the dipolar fields between the atoms (without a sample's shape). Half the change in each element's spin–orbit energy is La +0.021, Mn +0.031, O +0.000, Se +0.044. That splits what two elements cause together equally between them, and would add up to the first part if second order were exact.", "Orbital moments are means over a site's atoms, projected on orthogonalised (Löwdin) atomic orbitals, in second variation, and positive where parallel to the atom's spin.", "The dipolar part is summed over the spin density of the run without spin–orbit coupling. It leaves out each atom's field on itself, taking an atom to be all the points that lie nearest to it. With touching spheres as the atoms, it would be −0.067 meV per magnetic atom, in place of −0.066.", "In its projected form, r²SCAN sees the spin density only along the direction that is being tested, so a tilt of the spins away from that direction has no exchange field.", "The finest k-mesh has 288 points, with a smearing of 0.05 eV. The directions are compared by their free energies at that smearing. The PAW data and the cutoff, of 594 eV, are the defaults of the DFT code.", "The remaining notes are on the crystal's structure and ground state.", "Without a U, the gap in r²SCAN of a compound with moments on an open d shell can be several times too narrow."]}, "run_times": {"this_property": ["r²SCAN single point (24 atoms, 36 k-points, spin-polarised): 52 s on 8 vCPUs (Intel Xeon).", "NumPy and SciPy, dipolar sum over the spin density: 23 s on 8 vCPUs (Intel Xeon).", "r²SCAN single point with force-theorem magnetic anisotropy, continued from the converged state (24 atoms, 36 k-points, 288-point k-mesh for the non-self-consistent bands, spin-polarised): 6.8 min on 8 vCPUs (Intel Xeon).", "Together these used 64 vCPU-minutes."]}}